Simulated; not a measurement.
{"formula": "SrMo6S8", "space_group": "R-3", "property": "surface energy and work function", "of": {"face": "(0 1 -1 2)", "termination": "half a plane of S, with Mo at 0.72 Å beneath it as cut"}, "method": {"name": "r²SCAN on a slab", "program": "dft", "known_error": "In our r²SCAN tests on four faces of Fe and Ni, work functions were 0.25 to 1.0 eV too low, and Fe's mean surface energy matched measurement; other magnets' are untested."}, "notes": ["The slab was started in the crystal's magnetic order, and no other was tried at the face.", "The surface stress is rough: in our test on one face of a metal, it went from 0.8 to 1.9 N/m with the mesh and the thickness.", "The cut leaves half of one plane on each side, and a face that ends in a whole plane can have very different values.", "The slab is bare and stoichiometric. A learned potential (PET-OMat) chose its cut and starting positions, from which r²SCAN relaxed it. A reconstruction may have been missed, and no other thickness was tried."], "caution": "The crystal's structure or ground state is in some doubt; see the notes after the results.", "values": {"surface_energy_J_per_m2": 0.59, "work_function_eV": 5.08, "tensile_surface_stress_averaged_over_directions_N_per_m": 0.6, "outer_atoms_move_out_from_slab_middle_A": {"S": {"least": -0.05, "greatest": 0.09}}}, "structure": {"cell": {"a": 9.314, "c": 11.624}, "sites": [["Sr", "3a", 0, 0, 0], ["Mo", "18f", 0.0134, 0.1704, 0.4053], ["S", "6c", 0, 0, 0.2467], ["S", "18f", 0.0115, 0.3768, 0.2517]], "relaxed_in": "r²SCAN", "starting_structure": "a measured one from the Crystallography Open Database", "slab": {"atoms": 45, "thickness_A": 14.1, "surface_cell": {"a": 6.63, "b": 9.31, "gamma": 90.0}}}, "ground_state": {"method": "r²SCAN", "program": "dft", "energy_above_hull_meV_per_atom": 0, "magnetic_order": "ferromagnetic", "kind_of_order_is_decided_in_this_method": false}, "notes_on_the_results": {"notes": ["The cut breaks 6.5 Mo–S (2.63 Å) and 6.5 Sr–S (2.87 to 3.18 Å) bonds per nm², for the two new faces together.", "The remaining notes are on the crystal's structure and ground state.", "The magnetic order is undecided, since a rougher run with opposed spins, which are slight within the atomic spheres, ended near or below parallel spins and wasn't followed up. DFT often gives a metal weak moments that the real one lacks, so this one's may not be real.", "The ground state's Fermi level lies about 0.4 eV below a gap of about 1.2 eV, with 2 holes between them for every 15 atoms."]}, "run_times": {"this_property": ["The learned potential PET-OMat, first guess at the structure, which DFT may not use (15 atoms): 13 s on 4 vCPUs (AMD EPYC).", "The learned potential PET-OMat, screening and relaxations of candidate slabs, 4 runs: from 76 s (at most 96 atoms, 1 face) to 4.3 min (at most 96 atoms, 15 faces) on 16 vCPUs, summing to 9.3 min.", "r²SCAN relaxation in a fixed cell, 4 runs (spin-polarised, cell with vacuum): from 3.2 min (45 atoms, 24 k-points, 5 steps) to 9.9 min (30 atoms, 36 k-points, 13 steps) on 16 vCPUs (AMD EPYC), summing to 25 min.", "r²SCAN single point, 8 runs (spin-polarised): from 99 s (15 atoms, 756 k-points) to 4.2 min (30 atoms, 81 k-points, cell with vacuum) on 16 vCPUs (AMD EPYC), summing to 22 min.", "Together these used 15 vCPU-hours.", "These runs were for 4 cuts of its faces together."]}}